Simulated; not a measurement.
{"material": "amorphous SiO₂/largely crystalline HfO₂ with an oxide layer of 50% Sr and 50% Y", "family": "dipole layers between amorphous silica and largely crystalline hafnia", "design": {"dopant": "Sr", "codopant": "Y", "share": 50}, "added_cations_1e14_per_cm2": {"Sr": 3.63, "Y": 3.63}, "method": "Learned potentials made this structure. NEP89 quenched the two films, and PET-MAD relaxed them, and then, with every mass set to 25 u, melted the middle of the stack at 5000 K, held it at 3200 K for 4.5 ps, cooled it to 1400 K in 9 ps and then to 100 K, and relaxed it. r²SCAN at 500 eV (PAW, Γ point, dipole correction) then relaxed it for up to 12 steps, towards 0.12 eV/Å. Atoms tagged 0 stayed where the potentials put them, and those tagged 2 moved as one body. The undoped stacks' and crystalline oxides' values were calculated beforehand in the DFT code, with the same PAW files. A threshold shift is the vacuum step of a blank, which is the same stack with a layer of HfO₂, less this stack's.", "check_against_measurements": "This method missed its check: for six elements, differences between mean shifts were 0.32 V off, where 0.25 was allowed and predicting no change gives 0.44. That supports a large change's direction, and not its size. The other quantities are unchecked. Measured with Sr alone, in other stacks: the most negative of five caps of unknown dose (Kirsch et al., Applied Physics Letters, 2008), whose shifts were 0.25 to 0.6 V in size (Sivasubramani et al., VLSI Symposium 2007). Measured with Y alone, in other stacks: −0.14 V for 0.1 nm of its oxide, and −0.22 V for 0.7 nm (Zheng et al., IEEE Transactions on Electron Devices, 2022).", "limits": "There is no silicon channel, gate metal or fixed charge, and the layer was put at the interface by hand. The potentials have no explicit long-range electrostatics. PET-MAD's energies favour large dipoles more than r²SCAN's do, so it probably exaggerates differences between layers. The slab's free faces can set its gap. The melt's height is fixed by an assumed volume for each oxide, which the added thickness mostly repeats.", "note": "This is one small glass. Its step scatters from glass to glass by 0.6 to 1.2 V, depending on the layer, so only the mean of many is a prediction. A state's shares are as the DFT code divides it among the atoms, and another division would give other shares.", "zero_of_the_shifts": "The blank only adds HfO₂ to HfO₂, which should shift nothing, yet its vacuum step lies 0.26 ± 0.05 V from that of the stack with no layer, for an unknown cause. So the zero of these shifts is unsure by about that much, and those from the blank were mostly more negative than the measured ones.", "threshold_shift_of_all_cells_V": {"mean": -0.611, "standard_error": 0.078, "cells": 128, "mean_from_the_stack_with_no_layer": -0.346}, "r2SCAN": {"vacuum_step_hafnia_less_silica_eV": -0.658, "slab_gap_eV": 4.477, "highest_filled_state_shares": {"O": 0.95, "Si": 0.0, "Hf": 0.05, "Sr": 0.0, "Y": 0.0}, "lowest_empty_state_shares": {"O": 0.39, "Si": 0.0, "Hf": 0.6, "Sr": 0.0, "Y": 0.0}, "threshold_shift_V": -0.731, "largest_force_left_eV_per_angstrom": 0.103, "dopants": {"Sr": {"effective_coordination_number": 5.01, "oxygen_bond_angstrom": 2.519, "share_of_its_oxygens_on_Si": 0.17, "share_of_its_oxygens_on_Hf": 0.83}, "Y": {"effective_coordination_number": 5.91, "oxygen_bond_angstrom": 2.311, "share_of_its_oxygens_on_Si": 0.38, "share_of_its_oxygens_on_Hf": 0.62}}, "Si_O_Si_bridges": 44, "oxygens_on_one_Si": 8, "O_O_bonds": 0}, "structure_from_the_learned_potentials": {"cell_angstrom": [10.5, 10.5, 29.0], "elements": "O O O Si O O Si Si O O O O O O Si O O Si Si O O O Si O O Si Si Si Si O O O Si Si O O O O O O O O O Si O Si O O O O O O Si Si Si O Si O Si O Si O O Si O Si Si O O O O O O O Hf O O O Hf O O O Hf O O O O Hf Hf Hf O Hf Hf Hf O Hf Hf O Hf O Hf Hf O O O Hf Hf O O O O O Hf O O O Hf O O O Hf Hf O Hf O Hf Hf O O O O O O O O O Hf O O O O O O O O Sr O O Y Sr Y O O O Sr O Y O O O Y Sr", "tags": "001010111011001110000110000011110101011110001100110011000111111100001100212122211211121222112121112111212212211112122212222121111112221122221212111111111111111111", "positions_angstrom": [[1.993, 1.491, 8.879], [4.124, 2.274, 7.482], [1.144, 10.303, 11.759], [9.264, 4.665, 5.958], [8.972, 8.928, 10.054], [5.684, 2.677, 5.451], [4.511, 10.027, 9.54], [4.26, 2.314, 10.986], [7.999, 0.719, 10.454], [8.797, 4.752, 7.512], [8.585, 2.28, 12.418], [0.698, 5.622, 9.538], [2.145, 7.383, 7.942], [10.11, 0.345, 8.634], [6.249, 4.696, 10.94], [9.897, 8.009, 12.523], [3.454, 3.254, 9.889], [0.971, 0.713, 7.871], [4.201, 2.12, 5.876], [4.209, 0.537, 5.514], [8.827, 8.846, 5.967], [8.884, 4.258, 14.156], [8.692, 10.3, 9.279], [0.707, 1.694, 6.589], [6.186, 9.282, 5.947], [2.077, 8.446, 6.709], [9.853, 7.606, 6.277], [4.667, 9.713, 6.335], [3.22, 1.257, 13.779], [5.173, 8.155, 12.907], [5.101, 5.214, 15.319], [6.622, 4.464, 9.357], [0.854, 7.152, 8.907], [8.772, 3.868, 12.608], [7.365, 2.613, 7.581], [7.498, 4.669, 11.96], [4.688, 10.034, 7.923], [3.944, 10.225, 13.762], [3.324, 1.89, 12.26], [0.956, 8.145, 10.15], [3.066, 7.76, 14.47], [10.065, 7.369, 7.903], [2.804, 2.816, 5.303], [7.881, 3.848, 8.499], [4.819, 1.008, 10.178], [7.732, 0.91, 12.093], [1.689, 9.894, 7.314], [1.978, 3.761, 7.58], [8.979, 6.402, 10.495], [5.491, 6.167, 11.125], [3.549, 8.567, 6.034], [7.71, 10.076, 7.971], [3.639, 8.663, 13.32], [9.876, 5.061, 10.327], [2.926, 2.761, 8.449], [8.186, 3.61, 5.284], [1.425, 3.113, 6.195], [5.381, 8.82, 10.274], [8.925, 7.852, 11.263], [6.235, 0.815, 12.647], [5.84, 7.759, 11.415], [8.403, 10.296, 13.112], [5.31, 3.474, 11.484], [1.902, 9.192, 10.937], [9.304, 6.249, 5.541], [7.235, 2.443, 5.959], [7.643, 9.903, 6.36], [7.726, 0.898, 5.668], [9.057, 3.781, 9.672], [10.126, 4.478, 11.851], [0.268, 4.088, 5.624], [0.856, 7.983, 5.726], [8.386, 4.805, 23.663], [2.024, 5.082, 19.344], [1.841, 3.052, 23.287], [7.661, 7.924, 15.183], [8.383, 1.306, 23.659], [0.37, 10.053, 21.902], [9.756, 8.302, 22.188], [3.968, 1.373, 20.088], [2.167, 7.875, 19.315], [0.368, 3.054, 21.9], [6.05, 8.91, 18.127], [8.086, 8.594, 18.023], [1.408, 2.322, 19.161], [3.093, 10.06, 21.704], [8.086, 2.705, 18.366], [1.842, 10.053, 23.289], [1.842, 6.552, 23.283], [7.093, 6.552, 23.291], [3.236, 6.125, 17.324], [3.234, 3.167, 19.423], [4.508, 8.305, 22.185], [6.425, 1.476, 17.921], [3.136, 8.305, 23.655], [3.321, 10.095, 19.398], [0.566, 6.636, 19.558], [9.853, 8.201, 20.1], [7.089, 3.052, 23.288], [5.79, 6.751, 18.233], [10.002, 2.982, 19.276], [6.374, 6.597, 16.169], [0.693, 1.304, 23.715], [2.793, 3.263, 17.13], [3.136, 4.802, 23.654], [9.756, 1.303, 22.188], [1.545, 4.942, 17.023], [5.945, 8.307, 23.716], [5.618, 3.052, 21.897], [7.044, 0.063, 19.248], [7.049, 0.028, 16.44], [10.481, 3.437, 17.266], [8.906, 9.919, 19.549], [3.095, 6.554, 21.699], [4.515, 4.81, 20.046], [5.621, 6.555, 21.901], [4.503, 1.302, 22.188], [0.695, 4.806, 23.713], [9.992, 10.442, 17.937], [8.344, 10.053, 21.704], [7.091, 10.053, 23.287], [9.754, 4.803, 22.188], [8.386, 8.303, 23.661], [4.682, 3.452, 16.195], [0.695, 8.3, 23.714], [3.771, 6.517, 19.191], [8.957, 9.681, 16.421], [9.772, 4.871, 19.99], [0.323, 6.479, 17.623], [2.218, 10.329, 17.814], [5.37, 8.42, 16.307], [8.343, 6.553, 21.705], [0.37, 6.552, 21.894], [5.944, 4.803, 23.712], [9.615, 1.237, 20.149], [1.413, 5.34, 15.146], [4.507, 4.803, 22.183], [5.942, 1.302, 23.714], [3.089, 3.049, 21.7], [3.135, 1.305, 23.663], [4.622, 8.469, 19.775], [8.34, 3.057, 21.703], [4.828, 0.046, 18.061], [5.622, 10.054, 21.895], [9.642, 1.005, 15.597], [7.162, 5.033, 19.332], [2.801, 8.296, 11.991], [1.779, 0.996, 14.479], [6.434, 9.749, 14.322], [9.726, 6.614, 14.536], [8.526, 3.293, 16.084], [10.462, 8.844, 15.369], [6.446, 2.538, 16.112], [7.724, 5.28, 16.78], [2.07, 8.229, 16.586], [2.976, 9.696, 9.851], [1.089, 1.375, 16.806], [7.374, 7.918, 11.807], [4.006, 2.326, 14.714], [5.055, 2.985, 18.216], [0.008, 10.187, 13.579], [3.221, 5.507, 13.657]]}, "structure_after_r2SCAN": {"cell_angstrom": [10.5, 10.5, 29.0], "elements": "O O O Si O O Si Si O O O O O O Si O O Si Si O O O Si O O Si Si Si Si O O O Si Si O O O O O O O O O Si O Si O O O O O O Si Si Si O Si O Si O Si O O Si O Si Si O O O O O O O Hf O O O Hf O O O Hf O O O O Hf Hf Hf O Hf Hf Hf O Hf Hf O Hf O Hf Hf O O O Hf Hf O O O O O Hf O O O Hf O O O Hf Hf O Hf O Hf Hf O O O O O O O O O Hf O O O O O O O O Sr O O Y Sr Y O O O Sr O Y O O O Y Sr", "tags": "001010111011001110000110000011110101011110001100110011000111111100001100212122211211121222112121112111212212211112122212222121111112221122221212111111111111111111", "positions_angstrom": [[1.993, 1.491, 8.879], [4.124, 2.274, 7.482], [1.085, 10.438, 11.532], [9.264, 4.665, 5.958], [8.936, 8.928, 10.01], [5.684, 2.677, 5.451], [4.557, 10.034, 9.522], [4.32, 2.298, 10.921], [8.013, 0.767, 10.397], [8.797, 4.752, 7.512], [8.58, 2.307, 12.38], [0.738, 5.616, 9.513], [2.145, 7.383, 7.942], [10.11, 0.345, 8.634], [6.26, 4.694, 10.895], [9.96, 8.004, 12.404], [3.492, 3.262, 9.864], [0.971, 0.713, 7.871], [4.201, 2.12, 5.876], [4.209, 0.537, 5.514], [8.827, 8.846, 5.967], [8.968, 4.328, 14.039], [8.694, 10.313, 9.26], [0.707, 1.694, 6.589], [6.186, 9.282, 5.947], [2.077, 8.446, 6.709], [9.853, 7.606, 6.277], [4.667, 9.713, 6.335], [3.34, 1.207, 13.655], [5.171, 8.112, 12.771], [5.355, 5.137, 15.003], [6.617, 4.468, 9.318], [0.854, 7.152, 8.907], [8.802, 3.894, 12.522], [7.365, 2.613, 7.581], [7.519, 4.691, 11.888], [4.688, 10.034, 7.923], [4.0, 10.158, 13.702], [3.365, 1.808, 12.132], [0.954, 8.187, 10.099], [3.153, 7.607, 14.325], [10.065, 7.369, 7.903], [2.804, 2.816, 5.303], [7.881, 3.848, 8.499], [4.91, 1.022, 10.1], [7.751, 0.923, 12.035], [1.689, 9.894, 7.314], [1.978, 3.761, 7.58], [9.0, 6.399, 10.398], [5.483, 6.152, 11.042], [3.549, 8.567, 6.034], [7.71, 10.076, 7.971], [3.662, 8.616, 13.244], [9.896, 5.054, 10.264], [2.926, 2.761, 8.449], [8.186, 3.61, 5.284], [1.425, 3.113, 6.195], [5.44, 8.807, 10.194], [8.943, 7.837, 11.195], [6.253, 0.787, 12.565], [5.875, 7.735, 11.324], [8.459, 10.287, 12.986], [5.329, 3.479, 11.463], [1.885, 9.27, 10.854], [9.304, 6.249, 5.541], [7.235, 2.443, 5.959], [7.643, 9.903, 6.36], [7.726, 0.898, 5.668], [9.066, 3.762, 9.644], [10.161, 4.474, 11.768], [0.268, 4.088, 5.624], [0.856, 7.983, 5.726], [8.698, 4.766, 23.323], [2.289, 5.046, 19.046], [2.154, 3.014, 22.947], [7.909, 7.848, 14.969], [8.695, 1.267, 23.319], [0.682, 10.015, 21.562], [10.068, 8.264, 21.849], [4.289, 1.341, 19.756], [2.427, 7.825, 18.986], [0.68, 3.016, 21.56], [6.299, 8.873, 17.792], [8.338, 8.524, 17.757], [1.677, 2.288, 18.875], [3.405, 10.022, 21.364], [8.339, 2.622, 18.1], [2.154, 10.015, 22.95], [2.154, 6.513, 22.943], [7.405, 6.514, 22.951], [3.483, 6.067, 17.013], [3.511, 3.131, 19.108], [4.82, 8.266, 21.846], [6.657, 1.422, 17.671], [3.448, 8.267, 23.316], [3.596, 10.062, 19.106], [0.828, 6.58, 19.23], [10.153, 8.167, 19.764], [7.401, 3.014, 22.948], [6.028, 6.721, 17.91], [10.27, 2.938, 18.995], [6.61, 6.502, 15.888], [1.005, 1.266, 23.376], [3.078, 3.212, 16.878], [3.448, 4.764, 23.314], [10.068, 1.265, 21.848], [1.814, 4.859, 16.718], [6.257, 8.268, 23.376], [5.93, 3.014, 21.558], [7.284, -0.012, 18.968], [7.243, -0.085, 16.229], [10.729, 3.374, 16.996], [9.161, 9.869, 19.245], [3.407, 6.516, 21.36], [4.797, 4.777, 19.715], [5.933, 6.516, 21.561], [4.816, 1.264, 21.848], [1.007, 4.767, 23.373], [10.25, 10.362, 17.624], [8.656, 10.015, 21.365], [7.403, 10.015, 22.948], [10.066, 4.765, 21.848], [8.698, 8.265, 23.321], [4.963, 3.399, 15.923], [1.007, 8.262, 23.374], [4.032, 6.48, 18.874], [9.159, 9.609, 16.153], [10.05, 4.839, 19.663], [0.584, 6.419, 17.282], [2.467, 10.318, 17.553], [5.574, 8.353, 15.964], [8.655, 6.515, 21.365], [0.683, 6.514, 21.554], [6.256, 4.765, 23.373], [9.916, 1.17, 19.818], [1.65, 5.13, 14.834], [4.819, 4.764, 21.844], [6.254, 1.264, 23.374], [3.401, 3.01, 21.361], [3.447, 1.266, 23.324], [4.891, 8.432, 19.463], [8.652, 3.018, 21.364], [5.063, -0.007, 17.736], [5.934, 10.016, 21.555], [9.771, 0.987, 15.352], [7.399, 4.965, 19.034], [2.715, 8.402, 11.968], [1.888, 0.998, 14.325], [6.538, 9.641, 14.188], [10.029, 6.567, 14.369], [8.757, 3.166, 15.851], [10.694, 8.85, 15.11], [6.678, 2.412, 15.829], [7.883, 5.165, 16.574], [2.231, 8.218, 16.401], [3.028, 9.713, 9.823], [1.294, 1.319, 16.569], [7.397, 7.864, 11.762], [4.191, 2.267, 14.513], [5.349, 2.977, 17.935], [0.085, 10.257, 13.4], [3.466, 5.407, 13.391]]}, "run_times": ["melt and quench of 2 cells with the learned potential PET-MAD, 64 runs (162 atoms): 1,998 to 7,492 s each on 4 vCPUs (AMD EPYC, Intel Xeon).", "r²SCAN relaxation, 128 runs (162 atoms): 122 to 1,138 s each on 16 vCPUs (AMD EPYC, Intel Xeon).", "HSE06 single point, 4 runs (162 atoms): 464 to 1,174 s each on 16 vCPUs (AMD EPYC, Intel Xeon)."]}